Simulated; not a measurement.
{"title": "A matched pair for the selective deposition of W: WCl₅, with AcOH as the inhibitor, on TiN(100) and on Al₂O₃", "precursor": "WCl₅ [tungsten pentachloride]", "inhibitor": "AcOH [acetic acid]", "co-reactant": "H₂ [hydrogen]", "series": ["Selective deposition: each precursor, after AcOH [acetic acid], on two surfaces. The first is bare TiN(100), and the second is amorphous Al₂O₃ with 7.2 OH per nm²", "Selective deposition: WCl₅ [tungsten pentachloride], after each inhibitor, on two surfaces. The first is bare TiN(100), and the second is amorphous Al₂O₃ with 7.2 OH per nm²"], "method": "Plane-wave PAW DFT, on periodic slabs. Learned potentials quenched any glass and proposed the poses and paths, and r²SCAN+rVV10 refined the lowest, so it gives the structures, bond lengths and charges. The other functionals' energies are single points on those structures, with hybrids only where the slab has a gap. A lower pose or path may exist, and only a few sorts of first reaction were searched. On a layer those were up to three sorts at what is left of the surface, and one attack on the inhibitor.", "known_errors": "Such calculations failed our test of whether they predict a measured selectivity. A kinetic rule, which we fixed beforehand, turned their energies into a call of growth on one surface, on the other, or with no selectivity. It was right for 22 of 50 published cases (44%), where always saying “no selectivity” is right for 25. Of the 25 selective cases it got 6 and had 3 backwards, and it called 9 of the other 25 selective. Where all the functionals agreed it was right for 19 of 38. On 24 further cases it got 11, as does that same guess. This tests the slabs, the energies and that rule together, and says nothing of any one energy's accuracy. The simpler comparisons of rates that are given here weren't tested themselves, and neither they nor the methods' agreement should be read as a forecast of whether or where a film grows. Each surface is one small, ideal patch, which is taken to stay as it is. A rate is that of the most reactive site that was found, however scarce, so a face with few such sites can seem as reactive as one with many. Steps, grain boundaries, dirt, later reactions, the precursor's decomposition in the gas and the growth of nuclei are left out, so a ratio of first steps' rates isn't a film's selectivity. This method's transition states missed our check against measurements: r²SCAN+rVV10 put 18 of 19, mostly of small molecules on silicon and metals, lower against the gas than experiments do, and was off by 0.38 eV on average (76% of their mean size, or 3.7 decades in a rate at 250 °C), and rev-vdW-DF2 by 0.30 eV (59%). A second check judged r²SCAN+rVV10's mean errors by pass marks that we fixed beforehand. Its measurements are mostly of small molecules, and its desorptions mostly of weakly bound ones, near 200 K. The 55 free-energy barriers to desorption from metals were 22% off, mostly too high, which passes, but is no better than guessing one value for all (rev-vdW-DF2 was 30% off, mostly too low, and misses). Without Au and Ag r²SCAN+rVV10's error is 32%, which would miss. The 31 on bare oxides and graphite were 18% off, which passes (rev-vdW-DF2 was 29% off, and misses). The 20 prefactors of desorption were 1.5 decades off, mostly too high, which only just passes, but is no better than guessing one value for all. The 16 free-energy barriers to a first reaction on metals were 26% off, mostly too low, which misses (rev-vdW-DF2 was 26% off, mostly too low, and misses). The 14 free-energy barriers to a layer's decomposition on metals were 51% off, mostly too high, which misses, and is no better than guessing one value for all (rev-vdW-DF2 was 50% off, and misses). The worst was four times too high, in a perfect layer that left its fragments no free site, and 3 more layers gave no value. The 10 chances that a precursor reacts at a collision were 4.2 decades off, too high in 8, which misses, and is no better than guessing one value for all (rev-vdW-DF2 was 4.0 decades off, too high in 8, and misses). About half of those references are our estimates from the dose that saturates a face, whereas the calculation is for its best site. The 12 chances that H₂ or CH₄ reacts at a collision with a metal were 1.6 decades off, too high in 12, which passes (rev-vdW-DF2 was 1.0 decades off, too high in 10, and passes). The 43 full layers' densities were 27% off, which misses. On metals the outcome was right for 42 of 43 molecules that react on heating, and 18 of 27 that leave whole, which misses. Another 5 of its slowest cases hadn't ended. No rate was checked for a precursor of Mo, Ru or Hf, on a native oxide, or for any precursor on a layer. The Al₂O₃ slab isn't in its lowest form. The values here count from the slab as it was prepared, unless they say otherwise.", "definitions": "Energies are electronic ones, in eV, with no zero-point term. A binding energy, a top and a reaction energy count from the surface and the molecule apart, and are negative where they lie lower. A reaction's top is its highest saddle, or what stands in for one, and its products may lie higher still. Its barrier is that top above the whole molecule's bound state, as it's given. No barrier was searched between that state and the gas or a path's start, so the desorption barrier is taken as the binding's size. A reaction's values are those of the site where its path was followed, and its product may lie lower at another. A table of the fastest reaction's rates takes each method's own fastest at each temperature. But on a layer each reaction's way in from the gas was followed too, and gives the top where it's the harder step. A layer's loss counts from the intact layer, with any co-reactant apart. It's that of one of the better-held molecules, so a weaker one may go sooner, and the last ones later. A method that has no value for it is given r²SCAN+rVV10's in the fates. Those and the uptakes are a freshly dosed layer's, before any co-reactant. A star marks what is bound to the surface, and ·H a molecule or ligand that has taken up a hydrogen.", "rates": {"about": "Rates are by transition-state theory, from each named method's energies on r²SCAN+rVV10's structures, with a value for each temperature. The spread is the range of the methods' logarithms. rev-vdW-DF2 and optB88-vdW are close kin, so their agreement shows little. Gases are ideal, with their translation, rigid rotation, symmetry number and spin. Calculated vibrations are r²SCAN+rVV10's harmonic ones, of the whole molecule and of the surface's light atoms that it engages. A small imaginary one counts as real, and any under 50 cm⁻¹ is raised to that. Vibrations from the clean face are r²SCAN+rVV10's harmonic ones for the same sort of state without the inhibitor, so they leave out any entropy that crowding takes. Estimated vibrations come from a rule of ours, which turns a gas's rigid motions into soft vibrations and is fitted to calculated ones, so their prefactors are only typical ones. On 919 calculated states, most of them outside that fit, it misses the free energy's thermal part by 12% on average (about 13-fold in a rate at 280 °C), and by far more with bulky ligands, so it's shifted to match a like calculated state where there is one. Every site is taken to cover 0.2 nm², to match the calculated one, to ignore its neighbours and to trap each molecule that strikes it while it's empty. Desorption follows from that by detailed balance. “At once” marks a constant over kT/h, about 10¹³ s⁻¹, where this theory fails and no spread is given. A reaction's rate is how fast an unreacted site is converted for good, if that were its only reaction. A product can fall back until its by-product leaves, or until a further step uses it up, which is assumed to take a second. Only the time that a site spends unreacted is counted, so a rate can exceed that step's. A layer's group that leaves as a molecule counts as lost only once it's in the gas. An H atom that splits off an arriving molecule on a metal is assumed not to return. The rate includes the wait for a molecule, so it can't exceed the collisions, and methods that all reach that limit may still differ on the barrier. Tunnelling, other conformers and a weakly bound molecule's free gliding are left out, so the spread isn't the whole error. These are single steps on an ideal face, and not rates of growth.", "celsius": [250, 400, 550], "pressures_Pa": {"inhibitor": 100, "co-reactant": 100}}, "surfaces": {"TiN(100)": {"is": "bare TiN(100)", "work_function_eV": {"r²SCAN+rVV10": 2.79}}, "Al₂O₃": {"is": "amorphous Al₂O₃ with 7.2 OH per nm²", "note": "This is one patch of 1.1 nm² of one glass, whose sites differ from each other and from other patches'.", "slab's_band_edges_from_the_vacuum_eV": {"r²SCAN+rVV10": {"highest_filled": -6.72, "lowest_empty": -2.14}, "HSE06-D3(BJ)": {"highest_filled": -7.6, "lowest_empty": -1.92}}}}, "precursor_on_the_clean_surfaces": {"TiN(100)": {"cell": "1.16 nm², 104 atoms before the gas, 3×3 k-points and 510 eV", "whole_molecule": {"held_by": "1 bond between its W and the face's N and 4 bonds between its Cl and the face's Ti", "shortest_distances_Å": {"its W to the face's N": 2.14, "its Cl to the face's Ti": 2.42}, "its_most_stretched_bond": "W–Cl, by 9%", "bader_charge_of_the_bound_molecule_e": -1.29, "binding_energy_eV": {"r²SCAN+rVV10": -5.82, "rev-vdW-DF2": -5.18, "optB88-vdW": -5.33, "spread": "0.64 eV (11%)"}, "vibrations": "calculated", "desorption": {"log10_prefactor_per_second_at_400_C": 19.2, "log10_rate_constant_per_second": {"r²SCAN+rVV10": [-35.5, -23.3, -15.6], "rev-vdW-DF2": [-29.3, -18.5, -11.6], "optB88-vdW": [-30.8, -19.7, -12.6], "spread": [6.2, 4.8, 4.0]}}}, "fastest_reaction_by_r²SCAN+rVV10_at_400_C": {"equation": "WCl₅ → WCl₄* + Cl*", "doubts": ["Some of these results are doubtful; see the notes after them."], "sort": "scission of its W–Cl bond", "lengths_at_its_top_Å": {"W–Cl, parting": 3.32}, "bader_charge_of_the_gas's_atoms_at_its_end_e": -1.61, "reaction_energy_eV": {"r²SCAN+rVV10": -5.9, "rev-vdW-DF2": -5.25, "optB88-vdW": -5.43, "spread": "0.65 eV (11%)"}, "vibrations": "calculated", "log10_prefactor_per_second_at_400_C": 12.8, "notes_on_the_results": {"doubts": ["By r²SCAN+rVV10 at 400 °C its product mostly falls back, so its rate rests on the assumed further step, and would be higher if that is quicker."]}}}, "Al₂O₃": {"doubts": ["Some of these results are doubtful; see the notes after them."], "whole_molecule": {"held_by": "1 bond between its W and the face's O and 4 hydrogen bonds between its Cl and the face's H", "shortest_distances_Å": {"its W to the face's O": 1.79, "its Cl to the face's H": 2.18}, "its_most_stretched_bond": "W–Cl, by 13%", "bader_charge_of_the_bound_molecule_e": -0.5, "binding_energy_eV": {"r²SCAN+rVV10": -2.66, "rev-vdW-DF2": -2.24, "optB88-vdW": -2.47, "HSE06-D3(BJ)": -2.87, "ωB97M-V": -2.92, "spread": "0.68 eV (26%)"}, "vibrations": "calculated", "desorption": {"log10_prefactor_per_second_at_400_C": 18.2, "log10_rate_constant_per_second": {"r²SCAN+rVV10": [-5.6, -0.3, 3.0], "rev-vdW-DF2": [-1.6, 2.8, 5.6], "optB88-vdW": [-3.8, 1.1, 4.2], "HSE06-D3(BJ)": [-7.7, -1.9, 1.7], "ωB97M-V": [-8.2, -2.3, 1.4], "spread": [6.6, 4.2]}}}, "fastest_reaction_by_r²SCAN+rVV10_at_400_C": {"equation": "O–H* + WCl₅ → O–WCl₄* + HCl", "doubts": ["Some of these results are doubtful; see the notes after them."], "sort": "exchange of its Cl with the face's O–H", "lengths_at_its_top_Å": {"O–H, parting": 1.29, "H–Cl, forming": 1.49, "W–O, forming": 1.86}, "reaction_energy_with_the_by_product_in_the_gas_eV": {"r²SCAN+rVV10": -1.63, "rev-vdW-DF2": -1.47, "optB88-vdW": -1.64, "HSE06-D3(BJ)": -1.86, "spread": "0.39 eV (24%)"}, "desorption_barrier_of_the_by_product_eV": {"r²SCAN+rVV10": 0.49, "rev-vdW-DF2": 0.42, "optB88-vdW": 0.5, "HSE06-D3(BJ)": 0.5, "spread": "0.08 eV (16%)"}, "vibrations": "calculated", "log10_prefactor_per_second_at_400_C": 13.6, "notes_on_the_results": {"doubts": ["Another proposed path, which might be lower, came to nothing in DFT."]}}, "other_reactions": [{"equation": "WCl₅ → WCl₄* + Cl*", "doubts": ["Some of these results are doubtful; see the notes after them."], "r²SCAN+rVV10": {"reaction_energy_eV": -1.82}, "notes_on_the_results": {"doubts": ["At 400 °C its product mostly falls back.", "Its product is only a shoulder just past the saddle, and no settled form of it was found.", "Its top has no imaginary vibration among the atoms that were moved, so it's very flat, or needs more of the face to move."]}}], "notes_on_the_results": {"doubts": ["2 of the face's protons moved to, or well towards, another atom under the bound molecule. The binding includes that, and no barrier to it was searched for."]}}}, "inhibitor_on_the_clean_surfaces": {"TiN(100)": {"cell": "1.16 nm², 104 atoms before the gas, 3×3 k-points and 540 eV", "doubts": ["Some of these results are doubtful; see the notes after them."], "whole_molecule": {"held_by": "1 bond between its O and the face's Ti and 1 hydrogen bond between its H and the face's N", "shortest_distances_Å": {"its O to the face's Ti": 2.17, "its H to the face's N": 1.56}, "its_most_stretched_bond": "O–H, by 9%", "bader_charge_of_the_bound_molecule_e": -0.11, "binding_energy_eV": {"r²SCAN+rVV10": -1.21, "rev-vdW-DF2": -1.04, "optB88-vdW": -1.12, "spread": "0.17 eV (14%)"}, "vibrations": "calculated", "desorption": {"log10_prefactor_per_second_at_400_C": 16.9, "log10_rate_constant_per_second": {"r²SCAN+rVV10": [5.9, 8.4, 9.9], "rev-vdW-DF2": [7.5, 9.6, 10.9], "optB88-vdW": [6.8, 9.1]}}}, "fastest_reaction_by_r²SCAN+rVV10_at_400_C": {"equation": "AcOH → OAc* + H*, by O–H scission, with the H going to the face's N", "doubts": ["Some of these results are doubtful; see the notes after them."], "sort": "scission of its O–H bond at the face's N", "lengths_at_its_top_Å": {"O–H, parting": 1.17, "H–N, forming": 1.35}, "bader_charge_of_the_gas's_atoms_at_its_end_e": -0.4, "reaction_energy_eV": {"r²SCAN+rVV10": -1.87, "rev-vdW-DF2": -1.57, "optB88-vdW": -1.7, "spread": "0.30 eV (16%)"}, "vibrations": "calculated", "notes_on_the_results": {"doubts": ["By r²SCAN+rVV10 at 400 °C its H could return within a second, so its rate holds only if that H is carried off."]}}, "notes_on_the_results": {"doubts": ["The program warned of the electronic state or energy of the bound molecule (density in vacuum)."]}}, "Al₂O₃": {"doubts": ["Some of these results are doubtful; see the notes after them."], "whole_molecule": {"held_by": "1 bond between its O and the face's Al and 1 hydrogen bond between its H and the face's O", "shortest_distances_Å": {"its O to the face's Al": 1.88, "its H to the face's O": 1.4}, "its_most_stretched_bond": "O–H, by 12%", "bader_charge_of_the_bound_molecule_e": -0.08, "binding_energy_eV": {"r²SCAN+rVV10": -1.5, "rev-vdW-DF2": -1.32, "optB88-vdW": -1.42, "HSE06-D3(BJ)": -1.42, "ωB97M-V": -1.42, "spread": "0.18 eV (12%)"}, "vibrations": "calculated", "desorption": {"log10_prefactor_per_second_at_400_C": 18.1, "log10_rate_constant_per_second": {"r²SCAN+rVV10": [4.5, 7.6, 9.5], "rev-vdW-DF2": [6.2, 8.9], "optB88-vdW": [5.3, 8.2], "HSE06-D3(BJ)": [5.3, 8.2], "ωB97M-V": [5.3, 8.2]}}}, "fastest_reaction_by_r²SCAN+rVV10_at_400_C": {"equation": "OH* + AcOH → OAc* + H₂O", "sort": "condensation of its O–H with the face's O–H group", "lengths_at_its_top_Å": {"O–H, parting": 1.03, "H–O, forming": 1.53, "Al–O, forming": 2.64}, "reaction_energy_with_the_by_product_in_the_gas_eV": {"r²SCAN+rVV10": -0.63, "rev-vdW-DF2": -0.54, "optB88-vdW": -0.62, "HSE06-D3(BJ)": -0.71, "ωB97M-V": -0.67, "spread": "0.17 eV (27%)"}, "the_same_with_the_product_settled_to_a_lower_form_which_the_rates_do_not_use_eV": {"r²SCAN+rVV10": -0.81, "rev-vdW-DF2": -0.67, "optB88-vdW": -0.75, "HSE06-D3(BJ)": -0.77, "ωB97M-V": -0.9, "spread": "0.23 eV (28%)"}, "desorption_barrier_of_the_by_product_eV": {"r²SCAN+rVV10": 0.39, "rev-vdW-DF2": 0.35, "optB88-vdW": 0.35, "HSE06-D3(BJ)": 0.23, "ωB97M-V": 0.24, "spread": "0.16 eV (41%)"}, "vibrations": "calculated and estimated", "log10_prefactor_per_second_at_400_C": 13.4}, "other_reactions": [{"equation": "AcOH → OAc* + H*, by O–H scission", "doubts": ["Some of these results are doubtful; see the notes after them."], "r²SCAN+rVV10": {"reaction_energy_eV": -1.46}, "notes_on_the_results": {"doubts": ["At 400 °C its product mostly falls back.", "Its top is a saddle that a separate search of ours found, and wasn't converged again here.", "Its reaction energy is that of a lower form of the product, to which no way was calculated."]}}], "notes_on_the_results": {"doubts": ["One of the face's protons moved to, or well towards, another atom under the bound molecule. The binding includes that, and no barrier to it was searched for."]}}}, "inhibitor_layers": {"TiN(100)": {"form": "a layer of C₂H₃O₂ from AcOH, held by O–Ti bonds (AcOH → C₂H₃O₂* + ½ H₂)", "molecules_per_nm2": 5.6, "height_Å": 4.5, "bonds_to_the_face": {"O–Ti": {"for_each_molecule": 2.0, "mean_Å": 2.05}}, "share_of_the_face_hidden_from_above": 0.87, "widest_opening_from_above_Å": 1.7, "widest_opening_with_one_missing_Å": 4.1, "energy_of_adding_the_first_eV": {"r²SCAN+rVV10": -2.52, "rev-vdW-DF2": -2.22, "optB88-vdW": -2.38, "spread": "0.30 eV (12%)"}, "loss_by_heat": {"equation": "C₂H₃O₂* → C₂H₃O* + O*", "doubts": ["An acid's layer on a metal may also decompose by C–H scission, which wasn't searched, and so may go far sooner than this.", "Some of these results are doubtful; see the notes after them."], "reaction_energy_eV": {"r²SCAN+rVV10": 1.97, "rev-vdW-DF2": 2.08, "optB88-vdW": 1.93, "spread": "0.15 eV (8%)"}, "vibrations": "calculated and estimated", "notes_on_the_results": {"doubts": ["By r²SCAN+rVV10 at 400 °C its product mostly falls back, so its rate of crossing is an upper limit on its decomposing by this path.", "In C₂H₃O₂* → C₂H₃O* + O* nothing was followed to the gas. Its products lie where the path ended, which may be far above their lowest places. So the molecule may decompose nearly as fast as it crosses that top."]}}, "loss_by_H₂": {"equation": "C₂H₃O₂* + H₂ → AcOH + H*", "doubts": ["Some of these results are doubtful; see the notes after them."], "note": "In r²SCAN+rVV10 its top is crossed far faster than this, and the rate is set by the escape of what leaves.", "reaction_energy_with_the_by_product_adsorbed_eV": {"r²SCAN+rVV10": 1.04, "rev-vdW-DF2": 1.06, "optB88-vdW": 1.09, "spread": "0.05 eV (5%)"}, "reaction_energy_with_the_by_product_in_the_gas_eV": {"r²SCAN+rVV10": 2.88, "rev-vdW-DF2": 2.73, "optB88-vdW": 2.93, "spread": "0.20 eV (7%)"}, "vibrations": "calculated", "log10_rate_per_molecule_per_second": {"r²SCAN+rVV10": [-19.5, -13.3, -9.4], "rev-vdW-DF2": [-18.1, -12.2, -8.5], "optB88-vdW": [-20.0, -13.7]}, "notes_on_the_results": {"doubts": ["Another proposed path, which might be lower, came to nothing in DFT.", "Its saddle is very loose, or another motion's."]}}}, "Al₂O₃": {"form": "a layer of C₂H₃O₂ from AcOH, held by O–Al bonds, in place of some of the face's OH (AcOH + OH* → C₂H₃O₂* + H₂O)", "height_Å": 2.7, "bonds_to_the_face": {"O–Al": {"for_each_molecule": 1.7, "mean_Å": 1.9}}, "hydrogen_bonds": {"the face's O–H to its O": {"for_each_molecule": 0.3, "mean_Å": 1.66}}, "share_of_the_face_hidden_from_above": 0.86, "widest_opening_from_above_Å": 1.9, "widest_opening_with_one_missing_Å": 3.0, "face's_protons_left_in_the_cell": {"O–H": 2}, "energy_of_adding_the_first_eV": {"r²SCAN+rVV10": -0.81, "rev-vdW-DF2": -0.65, "optB88-vdW": -0.74, "HSE06-D3(BJ)": -0.77, "ωB97M-V": -0.88, "spread": "0.23 eV (28%)"}, "loss_by_heat": {"equation": "C₂H₃O₂* + H* → AcOH", "doubts": ["Some of these results are doubtful; see the notes after them."], "reaction_energy_with_the_by_product_in_the_gas_eV": {"r²SCAN+rVV10": 1.82, "rev-vdW-DF2": 1.57, "optB88-vdW": 1.78, "HSE06-D3(BJ)": 1.63, "ωB97M-V": 1.86, "spread": "0.29 eV (16%)"}, "vibrations": "calculated and estimated", "notes_on_the_results": {"doubts": ["Its top has no imaginary vibration among the atoms that were moved, so it's very flat, or needs more of the face to move.", "Bonds other than its own changed too, and the energies include that.", "The step C₂H₃O₂* + H* → AcOH uses up a cell's 2 remaining acidic H, so by itself it can take at most 2 of its 6 molecules, and only thins the layer.", "The layer is crowded, in that its weakest molecule gains 1.1 eV less than a lone one in r²SCAN+rVV10. Any one molecule's loss can relieve that, so a fast loss may only thin the layer."]}}, "loss_by_H₂": {"equation": "C₂H₃O₂* + H₂ → AcOH + H*", "doubts": ["Some of these results are doubtful; see the notes after them."], "reaction_energy_with_the_by_product_in_the_gas_eV": {"r²SCAN+rVV10": 1.91, "rev-vdW-DF2": 1.73, "optB88-vdW": 1.91, "HSE06-D3(BJ)": 1.75, "ωB97M-V": 1.89, "spread": "0.18 eV (9%)"}, "vibrations": "calculated", "log10_rate_per_molecule_per_second": {"r²SCAN+rVV10": [-6.9, -4.8], "rev-vdW-DF2": [-6.7, -4.8], "optB88-vdW": [-7.1], "HSE06-D3(BJ)": [-9.6, -6.7, -4.8], "ωB97M-V": [-11.1, -7.9, -5.9]}, "notes_on_the_results": {"doubts": ["The layer is crowded, in that its weakest molecule gains 1.1 eV less than a lone one in r²SCAN+rVV10. Any one molecule's loss can relieve that, so a fast loss may only thin the layer."]}}, "notes_on_the_results": {"doubts": ["At 200 °C, with the inhibitor at 100 Pa and what it gives off at 0.1 Pa, this layer's free energy is up to 0.5 eV a cell above that of a layer of 4 molecules, by r²SCAN+rVV10 and a lone molecule's thermal terms. So it would fill only with more of the inhibitor, or less of that gas."]}}}, "precursor_on_a_full_layer": {"TiN(100)": {"doubts": ["Some of these results are doubtful; see the notes after them."], "whole_molecule": {"held_by": "the charge that it has traded with the surface, with no bond or hydrogen bond, going by distances", "shortest_distances_Å": {"its Cl to an inhibitor's H": 2.67}, "height_of_its_W_above_the_undisturbed_layer's_highest_heavy_atom_Å": 2.4, "bader_charge_of_the_bound_molecule_e": -0.68, "binding_energy_eV": {"r²SCAN+rVV10": -1.44, "rev-vdW-DF2": -1.09, "optB88-vdW": -1.34, "spread": "0.35 eV (24%)"}, "vibrations": "estimated", "desorption": {"log10_prefactor_per_second_at_400_C": 17.0, "log10_rate_constant_per_second": {"r²SCAN+rVV10": [4.5, 7.3, 9.0], "rev-vdW-DF2": [7.8, 9.9, 11.2], "optB88-vdW": [8.0, 9.6]}}}, "fastest_reaction_by_r²SCAN+rVV10_at_400_C": {"equation": "[C₂H₃O₂]* + WCl₅ → Cl* + [C₂H₃O₂]WCl₄*, where the inhibitor's group is in square brackets", "doubts": ["Some of these results are doubtful; see the notes after them."], "sort": "an attack at the O that anchors the inhibitor, with a ligand going to the face's Ti", "lengths_at_its_top_Å": {"W–Cl, parting": 3.15, "W–O, forming": 2.08, "Cl–Ti, forming": 2.31}, "vibrations": "estimated", "log10_prefactor_per_second_at_400_C": 10.6, "notes_on_the_results": {"doubts": ["By r²SCAN+rVV10 at 400 °C its product mostly falls back, so its rate rests on the assumed further step, and would be higher if that is quicker.", "Its saddle wasn't followed down to the reactants and the products."]}}, "other_reactions": [{"equation": "WCl₅ → WCl₄* + Cl*", "doubts": ["Its way in between the inhibitors wasn't followed all the way from the gas, and may have a higher point.", "Some of these results are doubtful; see the notes after them."], "notes_on_the_results": {"doubts": ["At 400 °C its product mostly falls back.", "Its product is a neutral WCl₄ with no bond to the face or the layer, which could desorb. That wasn't calculated, so its rate isn't that of anything's staying, and leaves out any escape before that product falls back."]}}], "notes_on_the_results": {"doubts": ["The bound precursor is partly or wholly an ion, with no bond to the face or the layer. Such ions repel, so this binding holds only for about one to a cell, and doesn't show that they would fill the sites. No hybrid checked that transfer of charge, which semilocal functionals tend to overstate."]}}, "Al₂O₃": {"note": "These take the layer as given, though r²SCAN+rVV10 doesn't show it to stay at 400 or 550 °C.", "not_searched": ["The clean face's reaction WCl₅ → WCl₄* + Cl* wasn't searched here."], "whole_molecule": {"held_by": "bonding of its W to an inhibitor's O", "shortest_distances_Å": {"its W to an inhibitor's O": 2.05}, "height_of_its_W_above_the_undisturbed_layer's_highest_heavy_atom_Å": 0.7, "bader_charge_of_the_bound_molecule_e": -0.14, "binding_energy_eV": {"r²SCAN+rVV10": -1.46, "rev-vdW-DF2": -1.1, "optB88-vdW": -1.4, "HSE06-D3(BJ)": -1.43, "spread": "0.36 eV (25%)"}, "vibrations": "estimated", "desorption": {"log10_prefactor_per_second_at_400_C": 17.8, "log10_rate_constant_per_second": {"r²SCAN+rVV10": [3.8, 6.9, 8.9], "rev-vdW-DF2": [7.2, 9.6, 11.1], "optB88-vdW": [4.4, 7.4, 9.3], "HSE06-D3(BJ)": [4.0, 7.1, 9.1], "spread": [3.4, 2.7, 2.2]}}}, "other_reactions": [{"equation": "O–H* + WCl₅ → O–WCl₄* + HCl", "doubts": ["Some of these results are doubtful; see the notes after them."], "r²SCAN+rVV10": {"reaction_energy_with_the_by_product_in_the_gas_eV": 0.85}, "notes_on_the_results": {"doubts": ["Its saddle wasn't followed down to the reactants and the products.", "In the learned potential its products didn't keep the equation's bonds while they lay together on the surface, so only their energy apart is given.", "The search met a form of the layer that lies 0.28 eV below the one that it was given, and its energies count from that.", "The search drew one of the face's own O atoms 2.0 Å up, and the energies include that. No barrier to that was calculated.", "Other bonds changed too, or an inhibitor was pushed up, and the energies include that."]}}], "notes_on_the_results": {"doubts": ["The search met a form of the layer that lies 0.28 eV below the one that it was given, and its energies count from that."]}}}, "precursor_on_a_layer_with_one_molecule_missing": {"Al₂O₃": {"note": "These take the layer as given, though r²SCAN+rVV10 doesn't show it to stay at 400 or 550 °C.", "doubts": ["Some of these results are doubtful; see the notes after them."], "not_searched": ["The clean face's reaction WCl₅ → WCl₄* + Cl* wasn't searched here."], "whole_molecule": {"held_by": "bonding of its W to an inhibitor's O", "shortest_distances_Å": {"its W to an inhibitor's O": 2.1}, "height_of_its_W_above_the_undisturbed_layer's_highest_heavy_atom_Å": 0.2, "bader_charge_of_the_bound_molecule_e": -0.13, "binding_energy_eV": {"r²SCAN+rVV10": -1.63, "rev-vdW-DF2": -1.42, "optB88-vdW": -1.7, "HSE06-D3(BJ)": -1.74, "spread": "0.32 eV (20%)"}, "vibrations": "estimated", "desorption": {"log10_prefactor_per_second_at_400_C": 17.8, "log10_rate_constant_per_second": {"r²SCAN+rVV10": [2.1, 5.6, 7.8], "rev-vdW-DF2": [4.2, 7.2, 9.2], "optB88-vdW": [1.5, 7.4], "HSE06-D3(BJ)": [1.1, 4.8, 7.2]}}}, "notes_on_the_results": {"doubts": ["The search met a form of the layer that lies 0.39 eV below the one that it was given, and its energies count from that.", "D3's coefficients for W switch near these structures, by a step of about 0.11 eV for each such atom, so HSE06-D3(BJ)'s values are less sure."]}}}, "comparison": {"about": "These are calculated steps on ideal slabs, and no forecast of whether or where a film grows, even where the methods agree. A rule that we built on such steps called 22 of 50 published cases of selective deposition rightly (44%), where always saying “no selectivity” gets 25. What follows comes from the same states as the rates above. The precursor's uptake is how often an empty site gains it for at least a second. Where the bound molecule stays that long, every collision is assumed to count, less any that a calculated saddle before that state turns back. Otherwise it's the collisions times the chance of its likeliest reaction that leaves its central atom there. It has a range where a product can fall back or carry that atom off, or where the whole molecule, if it ignored its neighbours, would fill most sites but leaves within a second, as the further step that uses that state up takes a second or no time. Where r²SCAN+rVV10 has a by-product leave within that second, its calculated exit is the further step, and gives no range. By our own criterion the inhibitor stays where a lone molecule takes the layer's form within 100 s at 100 Pa, and then can't return to the gas within a second. A form that loses an H to a metal, or an acidic one to a bare metallic nitride's N or a metal's adsorbed O (whose hop to the metal is assumed), stays instead unless it's over 0.2 eV uphill in free energy, with that H adsorbed or gone as H₂ at 0.1 Pa, and always where we lack the H's energy. The layer is then taken to be complete, unless heat removes one of its molecules, or takes one over the top of a scission on a metal (other than a β hydrogen's), within a second, which may only thin it, and the precursor then has no rate. Nor has it where a form that wouldn't last crosses such a top, or loses one of two fragments other than H, sooner than it returns to the gas. Otherwise, where no form stays the surface is taken to be clean, though a few molecules may still break there, and where only another form does, whose layer wasn't calculated, the precursor has no rate. A layer is full by our own cut-off on what a further molecule gains, and a missing molecule's site is as it was before the inhibitor came. Further bonds, cross-links and reactions of a molecule's leftover ligands are left out, and only a few sorts of loss were searched. A form that has given off a by-product is assumed not to return, though on a hydroxylated oxide it might, by taking a neighbouring OH's proton.", "the_inhibitor's_fate": {"TiN(100)": {"note": "These leave out a possible way of decomposing, which wasn't searched.", "r²SCAN+rVV10": ["stays", "stays", "stays"], "rev-vdW-DF2": ["stays", "stays", "stays"], "optB88-vdW": ["stays", "stays", "may decompose"]}, "Al₂O₃": {"rev-vdW-DF2": ["stays but may not fill its layer", "is thinned by heat", "is thinned by heat"], "optB88-vdW": ["stays but may not fill its layer", "is thinned by heat", "is thinned by heat"], "ωB97M-V": ["stays but may not fill its layer", "stays", "is thinned by heat"]}}, "log10_of_the_precursor's_uptake_on_TiN(100)_over_that_on_Al₂O₃": {"without the inhibitor": {"r²SCAN+rVV10": [0.0, 0.0, 0.0], "rev-vdW-DF2": [0.0, 0.0, 0.0], "optB88-vdW": [0.0, 0.0, 0.0], "spread": [0.0, 0.0, 0.0]}}, "at_400_C": {"the inhibitor": "By r²SCAN+rVV10, on TiN(100) the inhibitor stays, and on Al₂O₃ it is thinned by heat. On TiN(100) the layer's form lasts only if the H that it loses is carried off. On TiN(100) the layer may decompose far sooner than calculated, by a scission that wasn't searched. On Al₂O₃ heat removes a better-held molecule of the layer in very roughly 10^0 s (C₂H₃O₂* + H* → AcOH, +1.8 eV), but that uses up the acidic H, and so only thins it. What that leaves can differ from the calculated gap. By HSE06-D3(BJ), on Al₂O₃ it stays but may not fill its layer. By ωB97M-V, on Al₂O₃ it stays.", "without the inhibitor": "By r²SCAN+rVV10, on TiN(100) the precursor binds by 5.8 eV and stays, and is assumed to be taken up at every collision, which is an upper limit, as any barrier on its way in is left out. On Al₂O₃ the precursor binds by 2.7 eV and stays, and is assumed to be taken up at every collision, which is an upper limit, as any barrier on its way in is left out. Its calculated uptake is within tenfold on the two by all 3 methods. It's over 1 s⁻¹ on both by all 3 methods."}}, "run_times": {"about": "Measured hours of all the calculations that this pair draws on, most of which other records share. A card is a GPU.", "programs": ["dft", "dft", "PET-MAD-S 1.6.0", "dft-python", "simple-dftd3 1.7"], "r²SCAN+rVV10": {"core_hours": 1806.48}, "rev-vdW-DF2": {"core_hours": 147.58}, "optB88-vdW": {"core_hours": 216.52}, "HSE06-D3(BJ)": {"core_hours": 73.53, "card_hours": 0.13}, "ωB97M-V": {"core_hours": 29.56, "card_hours": 0.21}, "searches, and other runs": {"core_hours": 1124.79, "card_hours": 0.31}}}